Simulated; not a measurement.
{"formula": "BeO", "crystal": "BeO", "space_group": "P6_3mc", "property": "how much a point defect lowers the lattice thermal conductivity", "of": {"defect": "C on Be's site", "site": "2b (0.3333, 0.6667, 0.0001)", "charge": -2, "unpaired_electrons": 0, "guest's_distance_from_that_site_in_r²SCAN_Å": 1.71, "masses_amu": {"C": 12.0, "Be": 9.0}, "1e20_per_cm3_as_percent_of_the_atoms": 0.069}, "series": ["Defects on Be's site in BeO, at a charge of −2, as scatterers of heat", "C on Be's site in BeO, at each charge, as a scatterer of heat", "C on Be's site in different crystals, at a charge of −2, as a scatterer of heat"], "method": {"programs": "VASP 6.6.1 for the forces, phono3py 4.13 for three-phonon scattering and the Boltzmann equation, FourPhonon 1.3 for four-phonon scattering, and our own scripts for the sum over the three lowest branches, isotope scattering (by Tamura's formula), relaxations, force constants and T-matrix", "steps": ["The defect's spin and starting structure were taken from a separate search of ours in VASP, among several structures. By that search's energies in r²SCAN, set against HSE06's band edges, this is its stable charge for Fermi levels from 5.98 to 7.16 eV above the valence-band top, in a gap of 9.56 eV.", "It was relaxed in r²SCAN in supercells of 72 and 192 sites, and from r²SCAN's structure in HSE06 and in PBEsol in 72, each at that method's own lattice constants, in a uniform background charge. Since one k-point can distort a defect in the small supercell, r²SCAN relaxed it there with 3 symmetric ones, and the force that one alone then leaves was taken out of the other two methods' relaxations. Its distances and stretching constants are given for the large supercell in r²SCAN, and for the small one in the other two.", "In each of those, force constants were calculated for the guest and its first neighbours, and for any far-moved or spin-bearing atoms and their neighbours, by moves of ±0.02 Å, with symmetry used for equivalent atoms. In r²SCAN's small supercell that was done for the nearest 24 atoms, out to about the second neighbours, and every method takes the outer ones' part from there. In r²SCAN's large supercell it was also done for 2 atoms at the ends of the bonds beyond those that the strain weakens most, and every method takes their part from there. HSE06 and PBEsol take the change from the small supercell to the large one from r²SCAN. Further out, to about 7 Å, the change in the force constants comes from the defect's strain and the pure crystal's third-order constants.", "Each phonon's rate of scattering is the T-matrix's, which holds to all orders for one defect in an endless crystal (after Mingo and others, 2010). It's averaged over the defect's orientations, multiplied by the concentration, and added to the phonon's other rates. A rate that is given for a frequency is a weighted mean over the phonons within about 12% of it, each scaled to it as the fourth power (or within about 20% and as the square, for the pure crystal's). So near a sharp resonance it can be far from the rate at that very frequency. Mass and bonds interfere, so their separate parts don't add up to the whole. A resonance here is a frequency at which one scattering channel's phase shift rises through an odd multiple of π/2, where that channel scatters as strongly as it can. It may be sharp or very broad, and is counted only if the shift goes on by at least 0.1π before it falls back. The shifts are found with the crystal's spectrum smoothed over about 0.2% of its highest frequency, so a resonance that needs a sharper feature of that spectrum, such as a flat band's edge, isn't counted. In 200 tests on coarser grids of frequencies and wavevectors, 96% gave the same result within 3%. In the others the lowest resonance moved by up to 60%, or was found on only one grid.", "The pure crystal was relaxed in each method, at 0 K and with no thermal expansion. HSE06's was relaxed in r²SCAN with the hybrid's change in the forces and stress added, as found in a supercell of 72 atoms.", "Its harmonic force constants come from moving each atom by ±0.02 Å, in r²SCAN in a supercell of 192 atoms. HSE06's and PBEsol's are those, plus the method's own difference from r²SCAN in 72 atoms. Each supercell has one k-point, away from Γ, and a cutoff of 420 eV. The dipoles' long-range part has VASP's Born charges in PBEsol, and the electronic permittivity in r²SCAN from our DFT code. It's multiplied by 0.97 in HSE06 and 0.87 in PBEsol, as fitted to their distant force constants.", "Its third- and fourth-order constants were fitted to the forces in small, randomly shaken supercells, in r²SCAN and in PBEsol. HSE06 has no fit of its own. It takes r²SCAN's, with the third order multiplied by 1.06, the ratio of the two methods' cubic forces in one shaken supercell.", "The conductivity is the lattice's alone, with three-phonon, four-phonon and natural isotope scattering, and is a mean over directions unless one is named. Relaxation times were summed over a mesh of 10,625 wavevectors, except in the three lowest branches, which our own script summed over 6,000 distinct ones that crowd towards Γ. There the three- and four-phonon rates are interpolated, with the three-phonon ones near Γ calculated on meshes two and four times as fine. For longer waves than were calculated, both are taken to fall as the square of the frequency. What the full solution of the Boltzmann equation adds to the relaxation times' result was taken from a mesh of 2,025 wavevectors, and the tunnelling between branches was added."], "known_error": "This method missed our pass mark against measurements at 300 K. For 11 impurities that give few free carriers, r²SCAN's added thermal resistivity is typically off by a factor of 1.6, either way, where the mark was 1.5. The worst three are off by 2.5 to 3, and the conductivity itself typically by 22%. Of 21 pairs of their samples that differ clearly, 15 are in the right order. A twelfth impurity gave no result. No oxide is in that check. It's much worse for dopants that give free carriers. For five in Si, 3C-SiC and GaN, the measured added resistivity is typically four times r²SCAN's, and can be far more, probably because the carriers' own scattering is left out. So these values aren't those of a crystal with that many free carriers. The change in the force constants is cut off beyond the nearest atoms, in every method alike. Against r²SCAN's own forces for a frozen sound wave, on ten dopants, that put the bonds' part of the scattering off by about 10% in the middle of the acoustic band, and by a typical factor of 1.5 (2.7 at worst) at the lowest frequencies tested, either way. Against published calculations of 12 defects, r²SCAN's added resistivity is within 40% for nine. For three shallow dopants it's about two to four times smaller than theirs, which we haven't explained."}, "results": {"r²SCAN": {"mean_conductivity_at_300_K_without_free_carriers_W_per_m_K": {"pure": 348, "1e17 per cm³": 347, "1e18 per cm³": 338, "1e19 per cm³": 275, "1e20 per cm³": 115, "1e21 per cm³": 31.0}, "defects_per_cm3_that_lower_it_by": {"a tenth": 4e+18, "half": 4.3e+19}, "with_1e20_defects_per_cm3": {"fall_at_300_K_percent": 67, "added_thermal_resistivity_at_300_K_m_K_per_kW": 5.8, "conductivity_at_300_K_with_part_of_the_scattering_W_per_m_K": {"the change of mass alone": 337, "the change of the bonds alone": 116}, "other_conductivities_W_per_m_K": {"across c, at 300 K": {"pure": 346, "with_defects": 114}, "along c, at 300 K": {"pure": 353, "with_defects": 118}, "at 200 K": {"pure": 692, "with_defects": 152}, "at 400 K": {"pure": 228, "with_defects": 98.1}, "at 600 K": {"pure": 131, "with_defects": 75.3}, "with boundaries that limit free paths to 20 nm, at 300 K": {"pure": 55.0, "with_defects": 35.5}, "with boundaries that limit free paths to 100 nm, at 300 K": {"pure": 155, "with_defects": 63.5}, "with boundaries that limit free paths to 1000 nm, at 300 K": {"pure": 291, "with_defects": 91.9}}, "below_which_half_of_the_heat_is_carried_by_relaxation_times_at_300_K": {"frequency_THz": {"pure": 11}, "free_path_nm": {"pure": 87}}, "mean_scattering_rates_of_phonons_at_300_K_per_ns": {"3 THz": {"by_the_defects": 5.0, "by_their_mass_alone": 0.0054, "by_their_bonds_alone": 4.8, "in_the_pure_crystal": 11}, "4 THz": {"by_the_defects": 26, "by_their_mass_alone": 0.018, "by_their_bonds_alone": 24, "in_the_pure_crystal": 22}, "6 THz": {"by_the_defects": 250, "by_their_mass_alone": 0.1, "by_their_bonds_alone": 240, "in_the_pure_crystal": 56}, "8 THz": {"by_the_defects": 220, "by_their_mass_alone": 0.4, "by_their_bonds_alone": 220, "in_the_pure_crystal": 85}, "12 THz": {"by_the_defects": 200, "by_their_mass_alone": 3.3, "by_their_bonds_alone": 200, "in_the_pure_crystal": 73}, "16 THz": {"by_the_defects": 210, "by_their_mass_alone": 3.6, "by_their_bonds_alone": 210, "in_the_pure_crystal": 89}}}, "lowest_resonance": {"frequency_THz": 5.3}, "the_guest's_neighbours": [{"to": "1 O", "distance_Å": 1.28, "stretching_constant_eV_per_Å2": 56.0}, {"to": "2 Be", "distance_Å": 1.67, "stretching_constant_eV_per_Å2": 14.9}, {"to": "1 O", "distance_Å": 2.6, "stretching_constant_eV_per_Å2": -0.4}, {"to": "1 O", "distance_Å": 3.03, "stretching_constant_eV_per_Å2": 0.0}, {"to": "1 O", "distance_Å": 3.17, "stretching_constant_eV_per_Å2": -0.3}], "Be's_neighbours_in_the_pure_crystal": [{"to": "3 O", "distance_Å": 1.64, "stretching_constant_eV_per_Å2": 5.0}, {"to": "1 O", "distance_Å": 1.65, "stretching_constant_eV_per_Å2": 4.6}], "principal_stiffnesses_against_moving_that_atom_alone_eV_per_Å2": {"C": [9.7, 31.2, 69.8], "Be in the pure crystal": [15.8, 16.9, 16.9]}}, "HSE06": {"mean_conductivity_at_300_K_without_free_carriers_W_per_m_K": {"pure": 377, "1e17 per cm³": 376, "1e18 per cm³": 366, "1e19 per cm³": 295, "1e20 per cm³": 122, "1e21 per cm³": 33.2}, "defects_per_cm3_that_lower_it_by": {"a tenth": 3.8e+18, "half": 4.1e+19}, "with_1e20_defects_per_cm3": {"fall_at_300_K_percent": 68, "added_thermal_resistivity_at_300_K_m_K_per_kW": 5.5, "conductivity_at_300_K_with_part_of_the_scattering_W_per_m_K": {"the change of mass alone": 366, "the change of the bonds alone": 123}, "other_conductivities_W_per_m_K": {"across c, at 300 K": {"pure": 374, "with_defects": 121}, "along c, at 300 K": {"pure": 385, "with_defects": 125}, "at 200 K": {"pure": 749, "with_defects": 161}, "at 400 K": {"pure": 249, "with_defects": 105}, "at 600 K": {"pure": 146, "with_defects": 81.7}, "with boundaries that limit free paths to 20 nm, at 300 K": {"pure": 56.8, "with_defects": 36.8}, "with boundaries that limit free paths to 100 nm, at 300 K": {"pure": 162, "with_defects": 66.6}, "with boundaries that limit free paths to 1000 nm, at 300 K": {"pure": 312, "with_defects": 96.0}}, "below_which_half_of_the_heat_is_carried_by_relaxation_times_at_300_K": {"frequency_THz": {"pure": 11}, "free_path_nm": {"pure": 92}}, "mean_scattering_rates_of_phonons_at_300_K_per_ns": {"3 THz": {"by_the_defects": 5.4, "by_their_mass_alone": 0.0052, "by_their_bonds_alone": 5.2, "in_the_pure_crystal": 12}, "4 THz": {"by_the_defects": 30, "by_their_mass_alone": 0.017, "by_their_bonds_alone": 28, "in_the_pure_crystal": 22}, "6 THz": {"by_the_defects": 230, "by_their_mass_alone": 0.097, "by_their_bonds_alone": 230, "in_the_pure_crystal": 51}, "8 THz": {"by_the_defects": 220, "by_their_mass_alone": 0.38, "by_their_bonds_alone": 220, "in_the_pure_crystal": 75}, "12 THz": {"by_the_defects": 200, "by_their_mass_alone": 3.1, "by_their_bonds_alone": 200, "in_the_pure_crystal": 73}, "16 THz": {"by_the_defects": 200, "by_their_mass_alone": 3.2, "by_their_bonds_alone": 200, "in_the_pure_crystal": 85}}}, "lowest_resonance": {"frequency_THz": 5.2}, "the_guest's_neighbours": [{"to": "1 O", "distance_Å": 1.27, "stretching_constant_eV_per_Å2": 59.5}, {"to": "1 Be", "distance_Å": 1.66, "stretching_constant_eV_per_Å2": 15.8}, {"to": "1 Be", "distance_Å": 1.69, "stretching_constant_eV_per_Å2": 14.1}, {"to": "1 O", "distance_Å": 2.59, "stretching_constant_eV_per_Å2": -0.6}, {"to": "1 O", "distance_Å": 2.98, "stretching_constant_eV_per_Å2": 0.0}, {"to": "1 O", "distance_Å": 3.15, "stretching_constant_eV_per_Å2": -0.5}], "Be's_neighbours_in_the_pure_crystal": [{"to": "3 O", "distance_Å": 1.64, "stretching_constant_eV_per_Å2": 5.5}, {"to": "1 O", "distance_Å": 1.65, "stretching_constant_eV_per_Å2": 5.1}], "principal_stiffnesses_against_moving_that_atom_alone_eV_per_Å2": {"C": [9.7, 31.8, 74.2], "Be in the pure crystal": [16.7, 17.8, 17.8]}}, "PBEsol": {"mean_conductivity_at_300_K_without_free_carriers_W_per_m_K": {"pure": 366, "1e17 per cm³": 365, "1e18 per cm³": 356, "1e19 per cm³": 289, "1e20 per cm³": 122, "1e21 per cm³": 34.2}, "defects_per_cm3_that_lower_it_by": {"a tenth": 4e+18, "half": 4.3e+19}, "with_1e20_defects_per_cm3": {"fall_at_300_K_percent": 67, "added_thermal_resistivity_at_300_K_m_K_per_kW": 5.4, "conductivity_at_300_K_with_part_of_the_scattering_W_per_m_K": {"the change of mass alone": 357, "the change of the bonds alone": 123}, "other_conductivities_W_per_m_K": {"across c, at 300 K": {"pure": 362, "with_defects": 120}, "along c, at 300 K": {"pure": 376, "with_defects": 127}, "at 200 K": {"pure": 738, "with_defects": 163}, "at 400 K": {"pure": 241, "with_defects": 104}, "at 600 K": {"pure": 140, "with_defects": 79.7}, "with boundaries that limit free paths to 20 nm, at 300 K": {"pure": 55.7, "with_defects": 36.2}, "with boundaries that limit free paths to 100 nm, at 300 K": {"pure": 158, "with_defects": 65.2}, "with boundaries that limit free paths to 1000 nm, at 300 K": {"pure": 301, "with_defects": 94.1}}, "below_which_half_of_the_heat_is_carried_by_relaxation_times_at_300_K": {"frequency_THz": {"pure": 10}, "free_path_nm": {"pure": 91}}, "mean_scattering_rates_of_phonons_at_300_K_per_ns": {"3 THz": {"by_the_defects": 5.4, "by_their_mass_alone": 0.0059, "by_their_bonds_alone": 5.3, "in_the_pure_crystal": 12}, "4 THz": {"by_the_defects": 28, "by_their_mass_alone": 0.019, "by_their_bonds_alone": 26, "in_the_pure_crystal": 22}, "6 THz": {"by_the_defects": 230, "by_their_mass_alone": 0.11, "by_their_bonds_alone": 210, "in_the_pure_crystal": 49}, "8 THz": {"by_the_defects": 210, "by_their_mass_alone": 0.45, "by_their_bonds_alone": 210, "in_the_pure_crystal": 70}, "12 THz": {"by_the_defects": 200, "by_their_mass_alone": 2.9, "by_their_bonds_alone": 200, "in_the_pure_crystal": 74}, "16 THz": {"by_the_defects": 190, "by_their_mass_alone": 2.9, "by_their_bonds_alone": 200, "in_the_pure_crystal": 94}}}, "lowest_resonance": {"frequency_THz": 5.1}, "the_guest's_neighbours": [{"to": "1 O", "distance_Å": 1.28, "stretching_constant_eV_per_Å2": 53.4}, {"to": "1 Be", "distance_Å": 1.67, "stretching_constant_eV_per_Å2": 14.7}, {"to": "1 Be", "distance_Å": 1.7, "stretching_constant_eV_per_Å2": 13.0}, {"to": "1 O", "distance_Å": 2.58, "stretching_constant_eV_per_Å2": -0.7}, {"to": "1 O", "distance_Å": 2.97, "stretching_constant_eV_per_Å2": 0.1}, {"to": "1 O", "distance_Å": 3.16, "stretching_constant_eV_per_Å2": -0.3}], "Be's_neighbours_in_the_pure_crystal": [{"to": "3 O", "distance_Å": 1.65, "stretching_constant_eV_per_Å2": 5.6}, {"to": "1 O", "distance_Å": 1.65, "stretching_constant_eV_per_Å2": 5.1}], "principal_stiffnesses_against_moving_that_atom_alone_eV_per_Å2": {"C": [8.4, 29.2, 67.1], "Be in the pure crystal": [16.0, 17.0, 17.0]}}}, "agreement": "At 300 K, 1e20 of these defects per cm³ lower the mean conductivity by 67% in r²SCAN, 68% in HSE06 and 67% in PBEsol. So the methods agree closely on the added resistivity, whose largest value is 1.07 times the smallest. Beside that of the Be that it replaces, the guest's mean stiffness is 123% higher in r²SCAN, 122% higher in HSE06 and 109% higher in PBEsol. In every method the change of the bonds alone scatters more than that of mass. The lowest resonance is at 5.3 THz in r²SCAN, 5.2 THz in HSE06 and 5.1 THz in PBEsol.", "structure": {"host": {"cell_in_Å": {"r²SCAN": {"a": 2.693, "c": 4.374}, "HSE06": {"a": 2.684, "c": 4.36}, "PBEsol": {"a": 2.694, "c": 4.376}}, "sites_in_r²SCAN": [["Be", "2b", 0.3333, 0.6667, 0.0001], ["O", "2b", 0.3333, 0.6667, 0.3779]], "starting_structure": "a measured one from the Crystallography Open Database"}, "the_guest's_place_in_r²SCAN_as_fractions_of_the_cell": [0.783, 0.32, 0.838], "nearby_atoms_in_r²SCAN_in_Å_from_the_guest_with_x_along_a_and_y_in_the_plane_of_a_and_b": [["C", 0.0, 0.0, 0.0], ["O", -0.83, -0.25, 0.94], ["Be", 1.27, 0.82, 0.7], ["Be", -0.32, -0.03, -1.65], ["Be", -1.95, 0.85, 0.86], ["O", 1.07, 0.82, -2.11], ["Be", -0.38, -0.06, 2.52], ["O", 2.55, 0.03, 0.14], ["O", 1.15, -2.33, 0.11], ["O", 1.06, 2.37, 0.16], ["O", -0.33, -1.58, -2.1], ["O", 1.05, 0.81, 2.35], ["O", -1.69, 0.8, -2.06], ["Be", 2.39, 0.03, -1.5], ["O", -1.69, 2.32, 0.19], ["Be", 1.02, -2.3, -1.45], ["Be", 2.36, -1.54, 0.69]]}, "notes": {"on all the methods": ["These values are for this defect alone, spread at random, with no clusters or precipitates. The higher concentrations may be far more than the crystal can dissolve.", "A charged defect comes with free carriers or with other defects that balance its charge, and their own scattering is left out, as is any heat that carriers conduct. For a shallow dopant, the free carriers can scatter more than the dopant does.", "The charge's pull on the ions is included only within the supercell. In 16 tests in r²SCAN, carrying it on to 11 Å by Coulomb's law typically raised the added resistivity by about 10% (from −4 to +21%), so it's probably a little low here, unless other charges screen that pull. The rates at the lowest frequencies typically rose by half, and at most nearly threefold, while some others fell. In 56 more tests it moved the lowest resonance by over 10% in about a tenth, and at most by a factor of two.", "In r²SCAN the guest has moved 1.7 Å off the site of the Be that it replaces, so it isn't a plain substitution, and is more like an interstitial beside a vacancy.", "Spin–orbit coupling is left out.", "In r²SCAN, the added resistivity at 1e20 per cm³ changes by 1.2% without the finest mesh of wavevectors, by relaxation times, and by 2.6% if the second neighbours' own force constants come from the strain alone.", "The pure crystal's own force constants and scattering rates were calculated once beforehand, in 112 core-hours, which the runs below leave out.", "VASP prints its BRMIX warning once in a charged cell's first, rough run, since that starts from neutral atoms' density. That one is harmless."]}, "run_times": ["r²SCAN relaxation in VASP (72 atoms): 454 s on 32 vCPUs (AMD EPYC).", "r²SCAN relaxation in VASP, 2 runs (72 to 192 atoms): 69 to 1,701 s each on 16 vCPUs (AMD EPYC).", "r²SCAN force constants in VASP, 10 runs (72 to 192 atoms): 1,093 to 3,898 s each on 16 vCPUs (AMD EPYC, Intel Xeon).", "the change in the force constants, and the supercell's stability, 10 runs: 1 to 3 s each on 4 vCPUs (AMD EPYC, Intel Xeon).", "the T-matrix, and the Boltzmann equation in phono3py, 3 runs: 247 to 302 s each on 16 vCPUs (AMD EPYC, Intel Xeon).", "the scattering's phase shifts, for any resonances, 3 runs: 69 to 105 s each on 16 vCPUs (AMD EPYC, Intel Xeon).", "HSE06 relaxation in VASP (72 atoms): 452 s on 16 vCPUs (AMD EPYC).", "HSE06 force constants in VASP, 2 runs (72 atoms): 1,920 to 2,718 s each on 16 vCPUs (AMD EPYC, Intel Xeon).", "PBEsol relaxation in VASP (72 atoms): 98 s on 16 vCPUs (AMD EPYC).", "PBEsol force constants in VASP (72 atoms): 682 s on 16 vCPUs (Intel Xeon)."]}